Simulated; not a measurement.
{"film": "amorphous InGaZnO₄ of low density (5.24 g/cm³)", "defect": "one added H", "method": "Plane-wave PAW DFT in VASP 6.6.1, with the potentials In_d, Ga_d_GW, Zn, O and H, at 450 eV, in a periodic amorphous cell of about 72 metal atoms, made self-consistent at the one k-point (¼, ¼, ¼). Each run begins with a rough one in PBEsol, which in a charged cell gives a BRMIX warning, as it starts from neutral atoms. Every run is a single point at a structure that r²SCAN relaxed in our DFT code, in a cell that a learned potential had quenched. A defect's structure is a minimum from a search about one site. It needn't be the lowest there, nor its charge the stable one. The cell has one defect for about 100 O, and a uniform background cancels any charge. Its O are matched to the perfect film's by the least movement, which also names any vacant site, and a distance from the defect is from the nearest of that site and its H. r²SCAN and LAK are meta-GGAs, and HSE06 is a screened hybrid. A shift is a core electron's binding energy, as XPS sees it, less its element's mean in the perfect cell. An initial-state shift has no hole, and is that of the depth of r²SCAN's 1s level, for the metals too. A shift with the hole comes from the cost in total energy of taking an electron from one atom's O 1s, In 3d, Ga 2p or Zn 2p shell and out of the cell, while the valence electrons relax, without spin, and the atoms and the other core electrons are held. That cost less the 1s level's depth is set against its mean over eight O, or two atoms of that metal, drawn at random from the perfect cell, and the difference is added to the initial-state shift. A defect's cell is aligned with the perfect one on the levels of the half of the atoms that lie furthest from the defect. The atoms described are any hydroxyl's O, the nearest metal to any H on metal and, where electrons are trapped, the nearby metal or pair of metals whose spheres gain most s electrons in r²SCAN. Beside an H, those must also match the metals that hold the electrons in our DFT code. If that leaves no O or no metal, the most changed one is added, which is that within 4 Å whose 1s level the defect moves most, up or down. In, Ga and Zn count as bonded to O within 2.65, 2.35 and 2.5 Å, and to H within 2.45, 2.2 and 2.25, and H to O within 1.3.", "film's_making": "The film is modelled by 8 cubic, periodic and stoichiometric cells of 168 atoms, with no surface and no hydrogen of their own. A learned potential cooled each from a melt, at 10 K/ps from 1,900 to 700 K, in a swollen box that it then released, which left it less dense, with wider voids. r²SCAN relaxed the cells to zero pressure, though a cube keeps a shear stress of about 1 GPa, and aged them: it put a vacancy (neutral, and +2) or a proton at each O, or a hydride beside each metal atom, relaxed, undid that and relaxed again, and kept any form that was over 0.04 eV lower with no O–O or metal–metal bond. A wider search can still find lower ones. A sputtered or ALD film isn't made so, and its structure may differ.", "known_errors": "An initial-state shift can have the wrong sign beside a defect: in our first 450 or so defects, r²SCAN's hole added 0.4 to 1.0 eV at a hydroxyl, and took 0.3 to 1.0 eV from a metal with trapped electrons, 0.2 ± 0.1 from a hydride's metal and 0.1 ± 0.2 from an O beside a vacancy. Beside a charged defect that was alone, with no free carriers, the shifts would be roughly 0.2 eV higher for each positive charge and lower for each negative one, which can be 100% of them, and that isn't added. The few drawn atoms leave the zero of the shifts with a hole unsure by about 0.04 eV, or 8% of a shift of 0.5 eV. In five defects' cells, a cutoff of 600 eV or four k-points moved r²SCAN's shifts by at most 0.01 eV, or 2% of their mean size. Between gases, such shifts were within about 5% of those of PySCF with all electrons, though each metal had only two or three gases. No larger cell was tried, and no second code has repeated a film.", "lab_check": "Against hydroxyls' measured O 1s shifts in eight crystalline hydroxides and oxyhydroxides, r²SCAN's were 14% (0.16 eV) off on average, mostly too small, which passes our bar of 25%. LAK's and HSE06's were 12% off. In amorphous InGaZnO₄, ZnGa₂O₄ and ZnAl₂O₄, seven separations of O 1s from a metal's line, less the same in that metal's own oxide, were 92% (0.23 eV) off in r²SCAN, which misses that bar, though the sources themselves scatter by 0.1 to 0.3 eV. The shifts of metal–metal bonds in GaSe and InSe had the right sign and were 33% too small, but are too few for a test. No shift at a vacancy or a hydride was checked.", "series": "XPS shifts: added H atoms in amorphous InGaZnO₄ of low density (5.24 g/cm³)", "cell": {"name": "cell 1, site 125, from a search of the whole cell", "atoms_with_no_defect": "In24 Ga24 Zn24 O96", "side_Å": 13.43, "film's_density_g/cm³": 5.24}, "charge": "−1", "hydrogen_is": "a hydroxyl", "atoms_within_4_Å_of_the_defect_or_described_below,_by_their_numbers_in_this_cell,_xyz_in_Å": "H 168: 0.00 0.00 0.00; O 111: -0.26 -0.69 -0.63; Zn 56: -2.12 -1.30 -0.10; O 160: -0.93 2.31 -0.26; Zn 68: 0.67 -0.18 -2.46; O 166: 2.04 -1.17 1.14; In 5: 1.32 -2.43 -0.33; Ga 44: -2.02 1.46 -1.52; O 112: 1.01 1.70 -2.32; Zn 53: 0.90 2.85 -0.83; O 125: -3.07 0.35 -0.52; In 4: 2.98 0.60 1.28; O 122: 2.48 2.27 0.17; O 141: 2.11 -1.49 -2.17; O 114: -1.71 0.22 -2.96; Ga 27: -1.38 3.13 1.31; O 103: 0.05 2.92 2.49; O 157: -2.82 -2.30 1.33; In 2: -0.80 -4.14 -1.11", "about_this_form": ["This form is a minimum in r²SCAN, but not in HSE06. Relaxing it in HSE06 in our DFT code led to another structure, with a move of 1.2 Å and a formation energy about 0.2 eV lower. All values here, HSE06's included, are at r²SCAN's structure.", "Unlike most, this form came from a search of the whole cell, and its H lies within 3.5 Å of the site.", "Its H is bonded as at charge +1, and metals nearby trap the two further electrons. Except in Ga-rich films with no In, such forms nearly always lie over their site's form at +1 in HSE06, even with the Fermi level at the conduction edge."], "atoms": [{"line": "O 1s of atom 111", "is": "a hydroxyl's O", "neighbours_(and_how_many_O_each_metal_has)": "Zn at 2.03 Å (4 O), Zn at 2.12 Å (5 O), In at 2.37 Å (5 O); H at 0.968 Å", "from_the_defect_Å": 0.97, "in_the_perfect_film": "Zn at 1.96 Å (4 O), In at 2.05 Å (5 O), In at 2.12 Å (5 O)", "moved_from_there_Å": 1.85, "initial-state_shift_in_r²SCAN_eV": 1.01, "of_which_the_change_from_the_perfect_film_eV": 1.19, "shift_with_the_hole_eV": {"r²SCAN": 1.62, "LAK": 1.71, "HSE06": 1.61}}, {"line": "In 3d of atom 2", "is": "a metal with a share of the trapped electrons", "neighbours": "O at 2.10, 2.20, 2.25 and 2.63 Å; nearest metal In at 2.83 Å", "from_the_defect_Å": 4.36, "in_the_perfect_film": "O at 2.10, 2.12, 2.12, 2.22 and 2.25 Å; nearest metal Zn at 3.04 Å", "moved_from_there_Å": 0.81, "s_electrons_gained_in_r²SCAN": 0.2, "initial-state_shift_in_r²SCAN_eV": 0.46, "of_which_the_change_from_the_perfect_film_eV": 0.43, "shift_with_the_hole_eV": {"r²SCAN": 0.0, "LAK": -0.02, "HSE06": -0.03}}, {"line": "In 3d of atom 5", "is": "a metal with a share of the trapped electrons", "neighbours": "O at 2.07, 2.18, 2.20, 2.37 and 2.37 Å; nearest metal In at 2.83 Å", "from_the_defect_Å": 2.79, "in_the_perfect_film": "O at 2.05, 2.05, 2.11, 2.20 and 2.22 Å; nearest metal Zn at 3.06 Å", "moved_from_there_Å": 0.34, "s_electrons_gained_in_r²SCAN": 0.05, "initial-state_shift_in_r²SCAN_eV": -0.02, "of_which_the_change_from_the_perfect_film_eV": 0.4, "shift_with_the_hole_eV": {"r²SCAN": -0.4, "LAK": -0.47, "HSE06": -0.46}}], "other_atoms_within_4_Å": {"columns": "the atom (and its neighbours), its distance from the defect in Å, its initial-state shift in r²SCAN, and the change in that from the perfect film, in eV", "rows": ["Zn 56 (4 O) 2.49 0.14 0.58", "O 160 (Ga2Zn) 2.50 0.52 0.46", "Zn 68 (5 O, was 4 O) 2.56 -0.05 -0.56", "O 166 (In2Zn) 2.62 -0.36 0.08", "Ga 44 (4 O) 2.92 0.27 0.08", "O 112 (InZn2, was InGaZn2) 3.05 -0.44 -0.94", "Zn 53 (4 O) 3.10 -0.31 -0.36", "O 125 (GaZn2) 3.13 -0.14 -0.18", "In 4 (4 O, was 5 O) 3.30 -0.04 -0.13", "O 122 (InGaZn, was InGaZn2) 3.37 0.20 -0.48", "O 141 (InGaZn) 3.37 -0.30 -0.31", "O 114 (InGaZn2) 3.43 0.19 -0.11", "Ga 27 (4 O) 3.66 0.25 0.42", "O 103 (InGa2) 3.84 0.30 0.13", "O 157 (InGaZn) 3.87 -0.25 0.31"]}, "initial-state_shifts_in_r²SCAN_of_the_cell's_95_O_other_than_a_hydroxyl's": {"mean_change_from_the_perfect_film_of_the_9_within_4_Å_eV": -0.11, "greatest_eV": {"here": 0.63, "at_the_same_sites_in_the_perfect_film": 0.74}, "number_over_+0.8_eV": {"here": 0, "at_the_same_sites_in_the_perfect_film": 0}}, "rough_addition_to_the_shifts_beside_the_defect_if_it_were_alone,_with_no_background_or_free_carriers,_as_a_point_charge_in_the_film's_calculated_static_permittivity_eV": -0.25, "mean_seconds_for_one_hole_on_16_vCPUs,_with_the_last_two_starting_from_r²SCAN's_orbitals": {"the start in PBEsol": 227, "r²SCAN": 366, "LAK": 397, "HSE06": 2053}, "run_times": ["r²SCAN ground state, with core levels and field gradients, in VASP, 2 runs (168 to 169 atoms): 994 to 1,159 s each on 16 vCPUs (AMD EPYC, Intel Xeon).", "single points with a core hole in r²SCAN, then LAK, then HSE06, in VASP, 3 runs (169 atoms): 2,254 to 3,822 s each on 16 vCPUs (AMD EPYC, Intel Xeon).", "LAK ground state, with core levels and field gradients, in VASP (169 atoms): 754 s on 16 vCPUs (AMD EPYC).", "HSE06 ground state, with core levels and field gradients, in VASP (169 atoms): 3,635 s on 16 vCPUs (AMD EPYC)."]}